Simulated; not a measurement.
{"formula": "PN2H", "space_group": "P2_12_12_1", "property": "phonon spectrum", "method": {"name": "harmonic phonons by finite displacements in r²SCAN", "program": "The DFT code for the forces and phonopy 4.13 for the interpolation, with our own scripts for the force constants and sums", "known_error": "In our tests of r²SCAN on insulators without moments, the highest optical frequency at Γ, without any longitudinal shift, was typically 1.3% from the measured one (91 crystals) and the entropy at 298 K 1.2% (62), with nine in ten within about 6 and 4%, but one soft polar mode was 30% too low."}, "notes": ["The force constants are from frozen waves at 10 distinct wavevectors, on a superlattice that is at least 13 Å across.", "The LO–TO splitting is from Born charges and ε∞ found by perturbation theory with r²SCAN.", "The optical frequencies at Γ are without the shift of the longitudinal modes.", "The sums over the modes are given whether or not the crystal survives to each temperature, and leave out anharmonicity and thermal expansion.", "An instability between the calculated wavevectors could be missed, as could a weak one to a uniform strain.", "The Debye temperature is that of a Debye spectrum with the same mean frequency, and can lie far from the usual one, which rests on the sound waves.", "The dispersion's lines are in the reciprocal axes of the conventional cell, and run from Γ up to the wave that doubles the primitive cell. A point with * is interpolated, which is least sure for the lowest branches, and can make a real mode imaginary. At ζ = 0 the longitudinal modes have their shift for that direction.", "Wavevectors q are in the reciprocal axes of the conventional cell.", "The remaining notes are on the crystal's structure and ground state.", "The gap in r²SCAN is typically 20 to 30% too narrow, by our tests."], "structure": {"cell": {"a": 4.682, "b": 4.697, "c": 7.045}, "sites": [["P", "4a", 0.0191, 0.2395, 0.3849], ["N", "4a", 0.1473, 0.4827, 0.2359], ["N", "4a", 0.2134, 0.8986, 0.9894], ["H", "4a", 0.1467, 0.5492, 0.6944]], "relaxed_in": "r²SCAN", "starting_structure": "a calculated one from the Materials Project"}, "values": {"has_imaginary_modes": false, "highest_frequency_cm-1": 3445, "optical_frequencies_at_gamma_cm-1": [98, 111, 254, 258, 334, 341, 376, 378, 390, 413, 433, 441, 443, 466, 481, 504, 515, 523, 545, 550, 563, 595, 698, 729, 794, 845, 865, 868, 922, 936, 947, 988, 1005, 1162, 1173, 1181, 1251, 1346, 1350, 1363, 1376, 3414, 3417, 3418, 3420], "highest_longitudinal_frequency_at_gamma_cm-1": 3445, "frequencies_at_zone_boundary_cm-1": {"q = (0, 0, 1/2)": [94, 94, 101, 101, 186, 186, 289, 289, 300, 300, 387, 387, 446, 446, 476, 476, 488, 488, 514, 514, 528, 528, 561, 561, 644, 644, 771, 771, 850, 850, 925, 925, 937, 937, 1008, 1008, 1168, 1168, 1243, 1243, 1357, 1357, 1386, 1386, 3416, 3416, 3421, 3421], "q = (0, 1/2, 1/2)": [97, 97, 106, 106, 286, 286, 288, 288, 318, 318, 365, 365, 387, 387, 445, 445, 490, 490, 510, 510, 533, 533, 565, 565, 639, 639, 817, 817, 827, 827, 928, 928, 947, 947, 993, 993, 1168, 1168, 1218, 1218, 1353, 1353, 1376, 1376, 3417, 3417, 3418, 3418], "q = (0, 1/2, 0)": [101, 101, 206, 206, 232, 232, 290, 290, 301, 301, 319, 319, 422, 422, 458, 458, 467, 467, 496, 496, 555, 555, 574, 574, 649, 649, 787, 787, 850, 850, 929, 929, 939, 939, 1010, 1010, 1168, 1168, 1213, 1213, 1344, 1344, 1387, 1387, 3417, 3417, 3418, 3418], "q = (1/2, 0, 1/2)": [114, 114, 121, 121, 282, 282, 287, 287, 357, 357, 358, 358, 392, 392, 450, 450, 487, 487, 510, 510, 515, 515, 563, 563, 665, 665, 786, 786, 823, 823, 899, 899, 930, 930, 985, 985, 1215, 1215, 1264, 1264, 1331, 1331, 1401, 1401, 3416, 3416, 3433, 3433], "q = (1/2, 0, 0)": [125, 125, 187, 187, 244, 244, 294, 294, 316, 316, 360, 360, 393, 393, 462, 462, 475, 475, 500, 500, 537, 537, 559, 559, 682, 682, 765, 765, 828, 828, 925, 925, 930, 930, 967, 967, 1203, 1203, 1288, 1288, 1333, 1333, 1390, 1390, 3415, 3415, 3434, 3434], "q = (1/2, 1/2, 0)": [176, 176, 178, 178, 281, 281, 282, 282, 332, 332, 356, 356, 407, 407, 419, 419, 474, 474, 481, 481, 537, 537, 559, 559, 719, 719, 763, 763, 859, 859, 877, 877, 955, 955, 960, 960, 1219, 1219, 1240, 1240, 1366, 1366, 1372, 1372, 3418, 3418, 3423, 3423], "q = (1/2, 1/2, 1/2)": [230, 230, 230, 230, 243, 243, 243, 243, 339, 339, 339, 339, 403, 403, 403, 403, 481, 481, 481, 481, 555, 555, 555, 555, 739, 739, 739, 739, 869, 869, 869, 869, 957, 957, 957, 957, 1229, 1229, 1229, 1229, 1369, 1369, 1369, 1369, 3421, 3421, 3421, 3421]}, "dispersion_cm-1": {"(ζ, 0, 0)": {"ζ = 0": [0, 0, 0, 98, 111, 258, 280, 334, 341, 376, 378, 390, 413, 433, 441, 443, 466, 481, 514, 515, 523, 545, 550, 571, 595, 701, 729, 794, 865, 868, 884, 922, 936, 947, 988, 1007, 1162, 1181, 1251, 1335, 1346, 1350, 1363, 1379, 3414, 3417, 3420, 3445], "ζ = 1/4*": [83, 96, 122, 135, 189, 268, 285, 288, 309, 359, 382, 389, 405, 415, 443, 455, 474, 480, 505, 514, 529, 533, 549, 565, 629, 717, 718, 803, 834, 855, 896, 923, 937, 955, 969, 989, 1187, 1192, 1260, 1318, 1339, 1346, 1374, 1387, 3415, 3415, 3426, 3441], "ζ = 1/2": [125, 125, 187, 187, 244, 244, 294, 294, 316, 316, 360, 360, 393, 393, 462, 462, 475, 475, 500, 500, 537, 537, 559, 559, 682, 682, 765, 765, 828, 828, 925, 925, 930, 930, 967, 967, 1203, 1203, 1288, 1288, 1333, 1333, 1390, 1390, 3415, 3415, 3434, 3434]}, "(0, ζ, 0)": {"ζ = 0": [0, 0, 0, 98, 111, 254, 258, 334, 342, 376, 378, 390, 413, 433, 441, 443, 466, 481, 504, 515, 545, 546, 563, 584, 595, 698, 729, 794, 845, 865, 891, 922, 947, 988, 1005, 1036, 1162, 1173, 1181, 1253, 1346, 1350, 1376, 1394, 3414, 3417, 3418, 3420], "ζ = 1/4*": [70, 104, 108, 125, 183, 268, 269, 295, 297, 353, 361, 378, 406, 422, 452, 466, 473, 474, 492, 511, 534, 551, 570, 580, 622, 676, 747, 813, 825, 875, 901, 929, 945, 963, 1004, 1028, 1162, 1173, 1190, 1240, 1344, 1349, 1381, 1391, 3415, 3417, 3418, 3419], "ζ = 1/2": [101, 101, 206, 206, 232, 232, 290, 290, 301, 301, 319, 319, 422, 422, 458, 458, 467, 467, 496, 496, 555, 555, 574, 574, 649, 649, 787, 787, 850, 850, 929, 929, 939, 939, 1010, 1010, 1168, 1168, 1213, 1213, 1344, 1344, 1387, 1387, 3417, 3417, 3418, 3418]}, "(0, 0, ζ)": {"ζ = 0": [0, 0, 0, 98, 111, 254, 258, 334, 341, 376, 380, 392, 413, 436, 441, 443, 466, 490, 504, 523, 545, 550, 563, 589, 595, 698, 729, 794, 845, 865, 868, 922, 936, 979, 1005, 1014, 1162, 1173, 1236, 1251, 1350, 1363, 1376, 1394, 3414, 3417, 3418, 3424], "ζ = 1/4*": [60, 62, 93, 100, 112, 257, 267, 274, 336, 347, 374, 393, 435, 444, 447, 472, 476, 489, 501, 519, 537, 546, 557, 577, 614, 677, 747, 788, 843, 860, 891, 924, 935, 967, 1006, 1011, 1164, 1172, 1238, 1248, 1353, 1361, 1379, 1392, 3415, 3416, 3419, 3423], "ζ = 1/2": [94, 94, 101, 101, 186, 186, 289, 289, 300, 300, 387, 387, 446, 446, 476, 476, 488, 488, 514, 514, 528, 528, 561, 561, 644, 644, 771, 771, 850, 850, 925, 925, 937, 937, 1008, 1008, 1168, 1168, 1243, 1243, 1357, 1357, 1386, 1386, 3416, 3416, 3421, 3421]}}, "density_of_states": {"bin_width_cm-1": 200, "percent_of_modes": [9, 18, 24, 8, 17, 3, 14, 0, 0, 0, 0, 0, 0, 0, 0, 0, 0, 8]}, "mean_frequency_cm-1": 899, "mean_frequency_by_element_cm-1": {"P": 592, "N": 674, "H": 1654}, "debye_temperature_of_the_mean_frequency_K": 1724, "widest_gap_cm-1": 2013, "branch_groups": [{"branches": 24, "range_cm-1": [0, 589], "kinetic_energy_percent": {"N": 55, "P": 28, "H": 17}}, {"branches": 12, "range_cm-1": [595, 1036], "kinetic_energy_percent": {"N": 56, "P": 37}}, {"branches": 8, "range_cm-1": [1162, 1401], "kinetic_energy_percent": {"N": 49, "H": 41, "P": 10}}, {"branches": 4, "range_cm-1": [3414, 3445], "kinetic_energy_percent": {"H": 93}}], "zero_point_energy_meV_per_atom": 167.1, "vibrational_free_energy_meV_per_atom": {"50 K": 167, "100 K": 167, "200 K": 163, "298 K": 156, "600 K": 112, "1000 K": 9}, "vibrational_entropy_J_per_K_mol_atoms": {"50 K": 0.3, "100 K": 1.4, "200 K": 5.0, "298 K": 8.9, "600 K": 19.3, "1000 K": 29.4}, "isochoric_heat_capacity_J_per_K_mol_atoms": {"50 K": 0.8, "100 K": 2.9, "200 K": 7.8, "298 K": 11.6, "600 K": 18.0, "1000 K": 21.2}, "isochoric_specific_heat_at_298_K_J_per_g_K": 0.775, "mean_on_site_force_constant_N_per_m": {"P": 832, "N": 556, "H": 254}, "rms_displacement_along_one_axis_at_298_K_Å": {"P": 0.061, "N": 0.078, "H": 0.162}, "rms_displacement_along_one_axis_at_0_K_Å": {"P": 0.039, "N": 0.054, "H": 0.141}, "rms_displacement_by_axis_at_298_K_Å": {"P": {"a": 0.06, "b": 0.062, "c": 0.061}, "N": {"a": 0.073, "b": 0.078, "c": 0.084}, "H": {"a": 0.113, "b": 0.179, "c": 0.185}}}, "ground_state": {"method": "r²SCAN", "program": "dft", "energy_above_hull_meV_per_atom": 0, "magnetic_order": "none"}, "notes_on_the_results": {"notes": ["The zone's boundary is listed only where a wave doubles the cell. The softest mode there has 60% of its kinetic energy on N and 37% on P."]}, "run_times": {"this_property": ["r²SCAN single point, 25 runs (16 atoms, 64 k-points): 9 to 14 s each on 4 vCPUs (AMD EPYC), summing to 4.8 min.", "r²SCAN single point, 132 runs: from 6 s (32 atoms, 32 k-points) to 24 s (64 atoms, 16 k-points) on 16 vCPUs, summing to 26 min.", "r²SCAN DFPT permittivity and Born charges with their ground state (16 atoms, 72 k-points, further k-points of its own for the field's response): 8 s on 16 vCPUs (AMD EPYC).", "phonopy, phonon spectrum and thermal properties from given force constants (16 atoms): 4 s on 4 vCPUs (AMD EPYC).", "phonopy, phonon density of states from given force constants (16 atoms): 3 s on 4 vCPUs (AMD EPYC).", "phonopy, phonon dispersion from given force constants (16 atoms): 2 s on 4 vCPUs (AMD EPYC).", "Together these used 7.2 vCPU-hours."]}}